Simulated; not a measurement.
{"formula": "La2CuFeO6", "space_group": "P2_1/c", "property": "band gap", "method": {"name": "HSE06, without phonons or spin–orbit coupling", "program": "dft", "known_error": "In our tests on 44 magnetic insulators of 3d metals, HSE06 missed the measured gap, mostly an edge of absorption, by 0.7 eV on average, and was usually too wide."}, "notes": ["The least direct gap is taken within one spin.", "Coordinates of k are in the reciprocal axes of the conventional cell.", "The remaining notes are on the crystal's structure and ground state.", "r²SCAN+U can choose the wrong magnetic order, or give one to a crystal that really has none."], "structure": {"cell": {"a": 5.529, "b": 5.503, "c": 9.547, "beta": 125.41}, "sites": [["La", "4e", 0.255, 0.0243, 0.7496], ["Cu", "2a", 0, 0, 0], ["Fe", "2d", 0.5, 0, 0.5], ["O", "4e", 0.1823, 0.0092, 0.251], ["O", "4e", 0.2628, 0.7234, 0.0367], ["O", "4e", 0.3133, 0.2251, 0.0369]], "relaxed_in": "r²SCAN+U (U = 2.5 eV on Fe)", "starting_structure": "a guess, made by putting other elements into another crystal's structure, and relaxing or resizing it with learned potentials"}, "values": {"band_gap_eV": 1.38, "gap_type": "indirect", "valence_top_at": "zone-boundary point k = (0.5, 0, −1)", "conduction_bottom_at": "Γ", "least_direct_gap_eV": 1.84, "least_direct_gap_at": "zone-boundary point k = (0.5, 0, −1)", "sizes_of_the_largest_moments_within_atomic_spheres_μB": {"Fe": 3.86, "Cu": 1}}, "ground_state": {"method": "r²SCAN+U", "program": "dft", "energy_above_hull_meV_per_atom": 0, "band_gap_eV": 0.6, "magnetic_order": "ferrimagnetic"}, "notes_on_the_results": {"notes": ["Both edges belong to the majority spin."]}, "run_times": {"this_property": ["HSE06 single point with band energies (20 atoms, 32 k-points, bands at 5 k-points, spin-polarised): 83 s on 16 vCPUs (AMD EPYC)."]}}